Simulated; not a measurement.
{"title": "Selective deposition: the packing of a layer of SiMe₃(OMe) [methoxytrimethylsilane] on bare TiN(100)", "series": [{"series": "Selective deposition: a layer of SiMe₃(OMe) [methoxytrimethylsilane] on each surface", "what_changes": "the surface"}, {"series": "Selective deposition: a layer of each inhibitor on bare TiN(100)", "what_changes": "the inhibitor"}], "layer": "a layer of SiC₄H₁₁O from SiMe₃(OMe), held by C–Ti and O–Ti bonds", "equation": "SiMe₃(OMe) → SiC₄H₁₁O* + ½ H₂", "notation": "A star marks what is bound to the surface.", "method": {"slab": "The slab was cut from the bulk crystal, with 4 atomic layers. The lowest 2 are held at the bulk's places. Its pattern was then repeated in a wider cell. For this record DFT relaxed all but the 80 held atoms of the slab's 160 (Ti₈₀N₈₀), in a periodic cell of 13.36 by 13.36 Å at 90° (1.78 nm²) that is 25 Å high.", "dft": "Plane-wave PAW DFT, with a cutoff of 540 eV (around which the plane waves fade out), a 2×2 mesh of k-points shifted from Γ by 0.5 and 0.5 of a step, Gaussian smearing of 0.2 eV and a dipole correction. Each gas is one molecule in a box, at the same cutoff. Structures were converged on r²SCAN+rVV10's own forces, nearly always to 0.04 eV/Å, and to 0.1 unless a doubt says otherwise, by our optimiser, in which a learned potential only chooses the next point. Each energy is then a single point with a search for lower electronic states, magnetic ones included. The values in optB88-vdW, rev-vdW-DF2 and RPBE are such single points on r²SCAN+rVV10's structures, and not those methods' own minima or saddles. RPBE has no dispersion term, so can put a state that dispersion binds, as it does a large adsorbed molecule, far too high.", "form": "Its form is the product of a first reaction on the clean face: scission of one of its C–H bonds on the face's metal atoms. The hydrogen that it leaves on the face is taken to go as H₂, with no barrier calculated. The fragment may well go on to lose more, which this layer leaves out.", "search": "Molecules were added one at a time, from 501 starts in all, which the potential PET-MAD (PET-MAD-S 1.6, learned from r²SCAN without spin), with D3(BJ) added, relaxed and ranked. The molecules could change their sites, and evenly spaced starts were tried too. The best were also annealed from 450 K with a second learned potential. At each listed coverage DFT took a few steps from the best few of each search, and relaxed the lowest. A lower packing may exist."}, "known_errors": ["This method's transition states missed our check against measurements: r²SCAN+rVV10 put 18 of 19, mostly of small molecules on silicon and metals, lower against the gas than experiments do, and was off by 0.38 eV on average (76% of their mean size, or 3.7 decades in a rate at 250 °C), and rev-vdW-DF2 by 0.30 eV (59%). A second check judged r²SCAN+rVV10's mean errors by pass marks that we fixed beforehand. Its measurements are mostly of small molecules, and its desorptions mostly of weakly bound ones, near 200 K. The 55 free-energy barriers to desorption from metals were 22% off, mostly too high, which passes, but is no better than guessing one value for all (rev-vdW-DF2 was 30% off, mostly too low, and misses). Without Au and Ag r²SCAN+rVV10's error is 32%, which would miss. The 31 on bare oxides and graphite were 18% off, which passes (rev-vdW-DF2 was 29% off, and misses). The 20 prefactors of desorption were 1.5 decades off, mostly too high, which only just passes, but is no better than guessing one value for all. The 16 free-energy barriers to a first reaction on metals were 26% off, mostly too low, which misses (rev-vdW-DF2 was 26% off, mostly too low, and misses). The 14 free-energy barriers to a layer's decomposition on metals were 51% off, mostly too high, which misses, and is no better than guessing one value for all (rev-vdW-DF2 was 50% off, and misses). The worst was four times too high, in a perfect layer that left its fragments no free site, and 3 more layers gave no value. The 10 chances that a precursor reacts at a collision were 4.2 decades off, too high in 8, which misses, and is no better than guessing one value for all (rev-vdW-DF2 was 4.0 decades off, too high in 8, and misses). About half of those references are our estimates from the dose that saturates a face, whereas the calculation is for its best site. The 12 chances that H₂ or CH₄ reacts at a collision with a metal were 1.6 decades off, too high in 12, which passes (rev-vdW-DF2 was 1.0 decades off, too high in 10, and passes). The 43 full layers' densities were 27% off, which misses. On metals the outcome was right for 42 of 43 molecules that react on heating, and 18 of 27 that leave whole, which misses. Another 5 of its slowest cases hadn't ended. No rate was checked for a precursor of Mo, Ru or Hf, on a native oxide, or for any precursor on a layer.", "Of 30 random early layers that were searched again, twice as hard and from another seed, 28 (nine on conductors) were compared in r²SCAN+rVV10, as the other two had since been given another form. The full layer's count changed in 10 (36%), by one molecule in seven and by two in three, so its density is rough. At the same coverage the mean energy of adding moved by 0.05 eV on average (4% of its mean size), either way. The first molecule's moved by over 0.1 eV in five, and by 0.69 eV (32%) at most.", "Every molecule takes one form, that of the first on the clean face, and counts only if it lies about as close to the face as that. Later reactions, such as further bonds to the face or cross-links, are left out, as are the barriers to adding each molecule. The cell holds a whole number of molecules, so the density comes in steps of 0.56 per nm². A real layer has disorder and gaps that so small a cell can't show.", "Energies are electronic ones, extrapolated to no smearing, with no zero-point, thermal or entropy terms and no spin–orbit coupling. They hold for this slab and coverage, and the slab's size wasn't varied for this case.", "These are calculated steps on ideal slabs, and no forecast of whether or where a film grows, even where the methods agree. A rule that we built on such steps called 22 of 50 published cases of selective deposition rightly (44%), where always saying “no selectivity” gets 25."], "doubts": ["Some of these results are doubtful; see the notes after them."], "coverages": {"about": "An energy of adding is the equation's, for each molecule that was added since the row before, and is negative where that is favourable. Heights are those of each molecule's top atom above the clean face's four highest heavy atoms. The hidden share and the widest opening (a circle's diameter) are of the molecules' van der Waals spheres, seen from straight above. The spacing is the mean distance to the nearest molecule's foot. Charges are Bader's, for each molecule's largest fragment. All but the energies are r²SCAN+rVV10's.", "in_order": [{"molecules": 0, "per_nm2": 0.0, "dipole_e_Å": -0.25, "work_function_eV": 2.81}, {"molecules": 1, "per_nm2": 0.6, "energy_of_adding_eV": {"r²SCAN+rVV10": -0.85, "rev-vdW-DF2": -0.57, "optB88-vdW": -0.76, "RPBE": 0.68}, "bonds_to_the_face": {"C–Ti": {"for_each_molecule": 1.0, "mean_Å": 2.2}, "O–Ti": {"for_each_molecule": 1.0, "mean_Å": 2.23}}, "heights_Å": [5.4], "spacing_Å": 13.4, "hidden_share": 0.21, "widest_opening_Å": 10.9, "charge_e": -0.62, "dipole_e_Å": -0.25, "work_function_eV": 2.79}, {"molecules": 2, "per_nm2": 1.1, "bonds_to_the_face": {"C–Ti": {"for_each_molecule": 1.0, "mean_Å": 2.21}, "O–Ti": {"for_each_molecule": 1.0, "mean_Å": 2.23}}, "heights_Å": [5.4, 5.4], "spacing_Å": 6.7, "hidden_share": 0.41, "widest_opening_Å": 7.8, "charge_e": -0.62, "dipole_e_Å": -0.27, "work_function_eV": 2.8}, {"molecules": 3, "per_nm2": 1.7, "bonds_to_the_face": {"C–Ti": {"for_each_molecule": 1.0, "mean_Å": 2.21}, "O–Ti": {"for_each_molecule": 1.0, "mean_Å": 2.23}}, "heights_Å": [5.4, 5.4, 5.4], "spacing_Å": 6.5, "hidden_share": 0.63, "widest_opening_Å": 5.4, "charge_e": -0.62, "dipole_e_Å": -0.24, "work_function_eV": 2.76}, {"molecules": 4, "per_nm2": 2.2, "is": "the full layer", "bonds_to_the_face": {"C–Ti": {"for_each_molecule": 1.0, "mean_Å": 2.21}, "O–Ti": {"for_each_molecule": 1.0, "mean_Å": 2.22}}, "heights_Å": [5.3, 5.3, 5.4, 5.4], "spacing_Å": 6.4, "hidden_share": 0.83, "widest_opening_Å": 2.3, "charge_e": -0.62, "dipole_e_Å": -0.26, "work_function_eV": 2.77}, {"molecules": 5, "per_nm2": 2.8, "is": "one more than the full layer", "bonds_to_the_face": {"C–Ti": {"for_each_molecule": 1.0, "mean_Å": 2.2}, "O–Ti": {"for_each_molecule": 1.0, "mean_Å": 2.27}}, "heights_Å": [5.4, 5.4, 5.4, 5.4, 5.4], "spacing_Å": 5.0, "hidden_share": 0.94, "widest_opening_Å": 1.5, "charge_e": -0.61, "dipole_e_Å": -0.31, "work_function_eV": 2.82}]}, "full_layer": {"criterion": "By our own criterion the layer is full once further molecules would each gain over 0.5 eV less than the first, on average. That is the least limit that we use.", "molecules": 4, "per_nm2": 2.2, "count_by_each_method_among_the_listed_coverages": {"r²SCAN+rVV10": 4, "rev-vdW-DF2": 4, "optB88-vdW": 4, "RPBE": 4}}, "values": [{"quantity": "the energy of adding the first molecule", "eV": {"r²SCAN+rVV10": -0.85, "rev-vdW-DF2": -0.57, "optB88-vdW": -0.76, "RPBE": 0.68}, "agreement": "The slab's 3 methods with dispersion agree on the sign, and span 0.28 eV, or 33% of r²SCAN+rVV10's value. RPBE, without dispersion, has the opposite sign to r²SCAN+rVV10."}, {"quantity": "the mean energy of adding a molecule, up to the full layer", "eV": {"r²SCAN+rVV10": -0.96, "rev-vdW-DF2": -0.69, "optB88-vdW": -0.94, "RPBE": 0.74}, "agreement": "The slab's 3 methods with dispersion agree on the sign, and span 0.27 eV, or 28% of r²SCAN+rVV10's value. RPBE, without dispersion, has the opposite sign to r²SCAN+rVV10."}], "notes": ["On a 3×3 mesh of k-points, r²SCAN+rVV10 moves the first molecule's energy by -0.05 eV (5%).", "On a 3×3 mesh of k-points, r²SCAN+rVV10 moves the full layer's mean energy by -0.04 eV (4%).", "optB88-vdW's values are less sure, since the program warned of the cell with 1 molecule, the cell with 2 molecules, the cell with 3 molecules, the cell with 4 molecules, the cell with 5 molecules and the layer with a hole (density in vacuum).", "rev-vdW-DF2's values are less sure, since the program warned of the cell with 1 molecule, the cell with 2 molecules, the cell with 3 molecules, the cell with 4 molecules, the cell with 5 molecules and the layer with a hole (density in vacuum).", "RPBE's values are less sure, since the program warned of the cell with 1 molecule, the cell with 2 molecules, the cell with 3 molecules, the cell with 4 molecules, the cell with 5 molecules and the layer with a hole (density in vacuum)."], "structure": {"about": "The full layer as r²SCAN+rVV10 relaxed it, in Å, without the hydrogens on carbon. The vacuum lies along +z.", "cell_in_the_plane": [[13.36, 0.0], [0.0, 13.36]], "molecules": ["Si 11.95 6.46 15.51; C 10.85 5.28 14.67; C 12.58 5.81 17.16; C 11.22 8.16 15.80; C 14.45 7.41 15.17; O 13.37 6.70 14.56", "Si 10.27 13.60 15.52; C 10.58 12.03 14.66; C 11.86 14.52 15.90; C 9.25 13.38 17.08; C 8.78 15.82 15.21; O 9.36 14.68 14.55", "Si 5.28 6.46 15.51; C 4.18 5.28 14.67; C 5.90 5.80 17.16; C 4.54 8.16 15.80; C 7.78 7.41 15.17; O 6.69 6.70 14.56", "Si 3.60 13.60 15.52; C 3.90 12.03 14.66; C 5.18 14.52 15.90; C 2.57 13.39 17.08; C 2.09 15.81 15.21; O 2.68 14.68 14.55"], "atoms_of_the_face_that_they_are_bonded_to": "Ti 2.67 1.32 12.34; Ti 4.00 12.03 12.46; Ti 9.34 1.32 12.34; Ti -0.01 6.68 12.33; Ti 10.68 12.03 12.46; Ti 4.02 5.35 12.46; Ti 6.67 6.68 12.33; Ti 10.70 5.35 12.46"}, "notes_on_the_results": {"doubts": ["By r²SCAN+rVV10 this form wouldn't be taken up in 100 s at 100 Pa and then stay for a second, between 100 and 300 °C, so the layer may not form.", "The program warned of the cell with 1 molecule (density in vacuum).", "The program warned of the cell with 2 molecules (density in vacuum).", "The program warned of the cell with 3 molecules (density in vacuum).", "The program warned of the cell with 4 molecules (density in vacuum).", "The program warned of the cell with 5 molecules (density in vacuum).", "The program warned of the layer with a hole (density in vacuum)."]}, "run_times": ["search for a layer's packing with the learned potential PET-MAD and D3(BJ), 6 runs (177 to 262 atoms): 333 to 1,350 s each on 32 vCPUs (AMD EPYC, Intel Xeon).", "r²SCAN+rVV10 relaxation, with the learned potential PET-MAD choosing the steps, 3 runs (160 to 211 atoms): 131 to 809 s each on 16 vCPUs (AMD EPYC, Intel Xeon).", "r²SCAN+rVV10 single point, with a search for lower electronic states, 8 runs (160 to 245 atoms): 941 to 3,217 s each on 16 vCPUs (AMD EPYC, Intel Xeon).", "anneals by molecular dynamics, and relaxations with a learned potential, and not DFT, 5 runs (177 to 245 atoms): 46 to 104 s each on one shared H100.", "r²SCAN+rVV10 start of a relaxation, with the learned potential PET-MAD choosing the steps, 24 runs (177 to 245 atoms): 170 to 862 s each on 16 vCPUs (AMD EPYC, Intel Xeon).", "r²SCAN+rVV10 relaxation of a molecule in the DFT code, with the learned potential PET-MAD choosing the steps, 2 runs (2 to 18 atoms): 11 to 52 s each on 8 vCPUs (AMD EPYC).", "r²SCAN+rVV10 single point of a molecule in the DFT code, with a search for lower electronic states, 2 runs (2 to 18 atoms): 20 to 48 s each on 8 vCPUs (AMD EPYC).", "search for a layer's weakest molecule with the learned potential PET-MAD and D3(BJ) (228 atoms): 119 s on 16 vCPUs (AMD EPYC).", "rev-vdW-DF2 single point, with a search for lower electronic states, 7 runs (160 to 245 atoms): 379 to 1,668 s each on 16 vCPUs (AMD EPYC, Intel Xeon).", "optB88-vdW single point, with a search for lower electronic states, 7 runs (160 to 245 atoms): 313 to 1,519 s each on 16 vCPUs (AMD EPYC, Intel Xeon).", "RPBE single point, with a search for lower electronic states, 7 runs (160 to 245 atoms): 434 to 1,538 s each on 16 vCPUs (AMD EPYC, Intel Xeon).", "rev-vdW-DF2 single point of a molecule in the DFT code, with a search for lower electronic states, 2 runs (2 to 18 atoms): 18 to 105 s each on 8 vCPUs (AMD EPYC, Intel Xeon).", "optB88-vdW single point of a molecule in the DFT code, with a search for lower electronic states, 2 runs (2 to 18 atoms): 16 to 100 s each on 8 vCPUs (AMD EPYC, Intel Xeon).", "RPBE single point of a molecule in the DFT code, with a search for lower electronic states, 2 runs (2 to 18 atoms): 9 to 34 s each on 8 vCPUs (AMD EPYC, Intel Xeon).", "r²SCAN+rVV10 single point, with a search for lower electronic states, 3 runs (160 to 228 atoms): 1,363 to 2,936 s each on 32 vCPUs (AMD EPYC, Intel Xeon)."]}